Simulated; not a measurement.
{"material": "amorphous SiO₂/largely crystalline HfO₂ with an oxide layer of 75% Al and 25% Sc", "family": "dipole layers between amorphous silica and largely crystalline hafnia", "design": {"dopant": "Sc", "codopant": "Al", "share": 75}, "added_cations_1e14_per_cm2": {"Al": 5.44, "Sc": 1.81}, "method": "Learned potentials made this structure. NEP89 quenched the two films, and PET-MAD relaxed them, and then, with every mass set to 25 u, melted the middle of the stack at 5000 K, held it at 3200 K for 4.5 ps, cooled it to 1400 K in 9 ps and then to 100 K, and relaxed it. r²SCAN at 500 eV (PAW, Γ point, dipole correction) then relaxed it for up to 12 steps, towards 0.12 eV/Å. Atoms tagged 0 stayed where the potentials put them, and those tagged 2 moved as one body. The undoped stacks' and crystalline oxides' values were calculated beforehand in the DFT code, with the same PAW files. A threshold shift is the vacuum step of a blank, which is the same stack with a layer of HfO₂, less this stack's.", "check_against_measurements": "This method missed its check: for six elements, differences between mean shifts were 0.32 V off, where 0.25 was allowed and predicting no change gives 0.44. That supports a large change's direction, and not its size. The other quantities are unchecked. Measured with Al alone, in other stacks: +40 mV for each 10¹⁴/cm² (Suarez-Segovia et al., IEEE Electron Device Letters), and +0.12 V for 0.56 nm of its oxide (Zheng et al., IEEE Transactions on Electron Devices, 2022). Measured with Sc alone, in other stacks: −0.05 V for a whole film of its oxide, with fixed charge taken out (Adachi et al., ECS Transactions 11(4), 157, 2007).", "limits": "There is no silicon channel, gate metal or fixed charge, and the layer was put at the interface by hand. The potentials have no explicit long-range electrostatics. PET-MAD's energies favour large dipoles more than r²SCAN's do, so it probably exaggerates differences between layers. The slab's free faces can set its gap. The melt's height is fixed by an assumed volume for each oxide, which the added thickness mostly repeats.", "note": "This is one small glass. Its step scatters from glass to glass by 0.6 to 1.2 V, depending on the layer, so only the mean of many is a prediction. A state's shares are as the DFT code divides it among the atoms, and another division would give other shares.", "zero_of_the_shifts": "The blank only adds HfO₂ to HfO₂, which should shift nothing, yet its vacuum step lies 0.26 ± 0.05 V from that of the stack with no layer, for an unknown cause. So the zero of these shifts is unsure by about that much, and those from the blank were mostly more negative than the measured ones.", "threshold_shift_of_all_cells_V": {"mean": 0.098, "standard_error": 0.076, "cells": 128, "mean_from_the_stack_with_no_layer": 0.363}, "r2SCAN": {"vacuum_step_hafnia_less_silica_eV": -3.082, "slab_gap_eV": 3.26, "highest_filled_state_shares": {"O": 0.94, "Si": 0.02, "Hf": 0.0, "Sc": 0.02, "Al": 0.01}, "lowest_empty_state_shares": {"O": 0.4, "Si": 0.0, "Hf": 0.6, "Sc": 0.0, "Al": 0.0}, "threshold_shift_V": 1.186, "largest_force_left_eV_per_angstrom": 0.093, "dopants": {"Al": {"effective_coordination_number": 4.03, "oxygen_bond_angstrom": 1.781, "share_of_its_oxygens_on_Si": 0.48, "share_of_its_oxygens_on_Hf": 0.48}, "Sc": {"effective_coordination_number": 3.78, "oxygen_bond_angstrom": 2.02, "share_of_its_oxygens_on_Si": 0.56, "share_of_its_oxygens_on_Hf": 0.22}}, "Si_O_Si_bridges": 41, "oxygens_on_one_Si": 14, "O_O_bonds": 0}, "structure_from_the_learned_potentials": {"cell_angstrom": [10.5, 10.5, 29.0], "elements": "O O O O Si Si O Si Si Si Si O O Si O O O O Si O O O Si O O O Si Si O Si Si Si Si O O O O Si O O O Si O Si O O O O Si O O O O O O Si Si O Si O O O O O Si O O O O Si O O Hf O O O O O O O O O O O O O O Hf O Hf O Hf O O Hf O O O O O Hf Hf O Hf O O O O O Hf O Hf Hf Hf O Hf O Hf O Hf O O O O O O Hf Hf Hf O Hf O O O Hf Hf Hf O O O O Hf Hf O Sc O O Al O O O O O O O Al O O Sc Al O Al Al Al", "tags": "11100110101111110100100100100100010101110111101110000011010011101010010111211112112221122211221212112121222222211222121212121112221211212112111211111111111111111111", "positions_angstrom": [[8.266, 5.514, 12.664], [9.772, 7.42, 11.297], [1.726, 2.983, 10.463], [1.158, 9.436, 7.5], [10.282, 9.322, 8.307], [6.693, 5.373, 12.425], [7.665, 2.232, 16.196], [3.871, 9.848, 6.815], [0.025, 0.431, 13.309], [7.702, 5.45, 6.766], [3.9, 0.187, 9.73], [3.805, 7.201, 10.81], [1.073, 5.398, 11.361], [8.988, 8.26, 16.147], [5.367, 8.654, 15.308], [1.381, 10.316, 13.935], [6.388, 6.367, 6.567], [9.771, 9.703, 12.514], [8.786, 3.986, 9.159], [4.925, 8.612, 6.645], [10.273, 4.521, 9.362], [4.45, 1.598, 9.136], [5.206, 7.167, 7.328], [7.789, 9.319, 10.83], [5.641, 7.363, 8.893], [8.546, 9.056, 5.727], [3.354, 7.27, 12.361], [4.771, 2.083, 7.623], [7.656, 3.997, 6.032], [1.224, 4.447, 10.048], [1.164, 9.407, 5.889], [3.706, 4.853, 8.223], [9.131, 0.048, 6.13], [4.762, 5.031, 9.47], [3.899, 6.18, 7.287], [8.231, 3.352, 10.519], [9.299, 10.493, 7.759], [7.245, 2.718, 11.651], [6.2, 9.664, 12.88], [3.6, 5.881, 13.11], [9.624, 7.906, 7.846], [9.363, 8.995, 11.135], [1.746, 7.682, 12.358], [6.48, 10.164, 11.359], [5.119, 9.909, 10.488], [0.422, 7.996, 5.48], [2.658, 0.532, 10.714], [6.177, 6.466, 11.353], [5.111, 6.486, 10.142], [3.931, 3.467, 7.391], [6.352, 2.299, 7.491], [4.395, 0.877, 6.58], [0.125, 0.099, 5.423], [2.744, 9.601, 5.63], [7.784, 2.533, 13.151], [2.009, 1.809, 11.564], [9.46, 7.758, 6.21], [8.155, 9.675, 16.309], [7.792, 2.586, 6.837], [8.871, 6.288, 5.99], [6.156, 3.934, 11.829], [6.744, 1.259, 11.164], [6.161, 5.422, 13.989], [8.246, 1.367, 5.847], [4.997, 9.533, 13.984], [8.867, 2.793, 8.048], [0.517, 1.481, 12.164], [2.251, 5.004, 8.922], [7.91, 5.144, 8.372], [0.452, 6.669, 12.121], [3.472, 9.816, 8.402], [10.315, 9.482, 9.897], [1.928, 2.514, 17.33], [5.774, 2.447, 19.683], [1.55, 9.458, 23.574], [6.321, 7.717, 17.994], [10.481, 8.644, 15.793], [3.848, 6.045, 15.843], [5.845, 5.918, 19.735], [6.793, 5.96, 23.577], [3.248, 9.376, 19.798], [4.844, 3.379, 14.644], [1.865, 7.708, 21.757], [9.608, 9.463, 23.524], [9.604, 5.967, 23.532], [8.521, 2.527, 19.921], [0.594, 2.445, 19.323], [5.645, 0.71, 23.146], [4.395, 4.217, 21.564], [8.237, 5.963, 22.055], [5.764, 9.516, 19.742], [4.836, 7.727, 19.542], [4.395, 0.71, 21.559], [7.12, 4.212, 21.761], [7.266, 5.931, 18.308], [7.12, 0.711, 21.761], [3.66, 7.619, 17.901], [4.351, 5.97, 23.522], [0.632, 5.83, 19.648], [8.705, 4.218, 17.927], [5.649, 4.212, 23.149], [4.475, 0.778, 19.428], [7.119, 7.712, 21.764], [4.615, 4.116, 19.453], [1.868, 0.71, 21.757], [9.647, 0.712, 21.571], [9.607, 2.461, 23.526], [6.794, 9.462, 23.577], [1.865, 4.214, 21.752], [2.983, 9.459, 22.041], [4.352, 9.463, 23.514], [9.935, 0.823, 19.544], [2.228, 9.261, 17.948], [0.402, 0.71, 23.152], [9.646, 4.214, 21.572], [5.644, 7.711, 23.15], [0.738, 4.46, 17.383], [0.403, 4.211, 23.153], [8.854, 7.649, 17.767], [0.4, 7.709, 23.155], [0.516, 9.692, 19.1], [1.549, 5.956, 23.575], [8.626, 0.782, 18.05], [1.55, 2.464, 23.568], [2.526, 2.359, 15.581], [3.332, 2.451, 19.982], [7.197, 2.454, 18.212], [2.985, 5.962, 22.044], [8.235, 9.462, 22.053], [4.352, 2.462, 23.513], [10.022, 4.158, 19.502], [6.794, 2.461, 23.573], [9.532, 0.879, 14.47], [4.489, 0.494, 14.356], [8.237, 2.461, 22.052], [10.06, 7.709, 19.41], [2.984, 2.463, 22.039], [2.88, 0.739, 17.959], [8.572, 6.03, 19.859], [9.647, 7.708, 21.571], [8.549, 9.388, 19.875], [2.164, 5.852, 18.173], [7.229, 9.591, 18.266], [4.394, 7.71, 21.561], [6.995, 3.388, 14.645], [2.687, 8.801, 16.009], [3.291, 5.936, 19.865], [4.132, 7.736, 16.102], [6.156, 4.245, 17.891], [1.077, 7.56, 18.024], [3.833, 8.549, 13.269], [6.01, 0.712, 17.944], [8.312, 7.098, 15.304], [10.389, 2.116, 16.686], [8.937, 4.437, 15.161], [4.448, 5.124, 14.451], [3.014, 2.283, 12.698], [0.077, 6.506, 13.7], [1.426, 8.522, 14.439], [9.772, 3.776, 16.505], [3.221, 4.067, 17.962], [8.969, 0.952, 16.091], [3.688, 2.037, 14.278], [8.988, 5.913, 14.196]]}, "structure_after_r2SCAN": {"cell_angstrom": [10.5, 10.5, 29.0], "elements": "O O O O Si Si O Si Si Si Si O O Si O O O O Si O O O Si O O O Si Si O Si Si Si Si O O O O Si O O O Si O Si O O O O Si O O O O O O Si Si O Si O O O O O Si O O O O Si O O Hf O O O O O O O O O O O O O O Hf O Hf O Hf O O Hf O O O O O Hf Hf O Hf O O O O O Hf O Hf Hf Hf O Hf O Hf O Hf O O O O O O Hf Hf Hf O Hf O O O Hf Hf Hf O O O O Hf Hf O Sc O O Al O O O O O O O Al O O Sc Al O Al Al Al", "tags": "11100110101111110100100100100100010101110111101110000011010011101010010111211112112221122211221212112121222222211222121212121112221211212112111211111111111111111111", "positions_angstrom": [[8.26, 5.438, 12.643], [9.784, 7.35, 11.245], [1.743, 2.937, 10.399], [1.158, 9.436, 7.5], [10.282, 9.322, 8.307], [6.684, 5.326, 12.426], [7.752, 2.122, 16.096], [3.871, 9.848, 6.815], [0.094, 0.38, 13.226], [7.702, 5.45, 6.766], [3.93, 0.171, 9.71], [3.814, 7.148, 10.773], [1.113, 5.33, 11.354], [9.083, 8.184, 16.032], [5.423, 8.517, 15.189], [1.475, 10.325, 13.855], [6.388, 6.367, 6.567], [9.87, 9.587, 12.504], [8.786, 3.986, 9.159], [4.925, 8.612, 6.645], [10.272, 4.51, 9.373], [4.45, 1.598, 9.136], [5.206, 7.167, 7.328], [7.841, 9.291, 10.807], [5.641, 7.363, 8.893], [8.546, 9.056, 5.727], [3.362, 7.232, 12.308], [4.771, 2.083, 7.623], [7.656, 3.997, 6.032], [1.233, 4.406, 10.017], [1.164, 9.407, 5.889], [3.706, 4.853, 8.223], [9.131, 0.048, 6.13], [4.782, 4.999, 9.458], [3.899, 6.18, 7.287], [8.218, 3.355, 10.513], [9.299, 10.493, 7.759], [7.27, 2.678, 11.634], [6.253, 9.6, 12.826], [3.594, 5.872, 13.117], [9.624, 7.906, 7.846], [9.404, 8.938, 11.104], [1.758, 7.651, 12.274], [6.52, 10.125, 11.31], [5.156, 9.883, 10.451], [0.422, 7.996, 5.48], [2.692, 0.482, 10.709], [6.18, 6.409, 11.344], [5.131, 6.452, 10.115], [3.931, 3.467, 7.391], [6.352, 2.299, 7.491], [4.395, 0.877, 6.58], [0.125, 0.099, 5.423], [2.744, 9.601, 5.63], [7.857, 2.475, 13.115], [2.033, 1.773, 11.499], [9.46, 7.758, 6.21], [8.21, 9.572, 16.184], [7.792, 2.586, 6.837], [8.871, 6.288, 5.99], [6.157, 3.865, 11.883], [6.773, 1.223, 11.151], [6.144, 5.394, 13.989], [8.246, 1.367, 5.847], [5.043, 9.458, 13.907], [8.867, 2.793, 8.048], [0.533, 1.431, 12.074], [2.251, 5.004, 8.922], [7.91, 5.144, 8.372], [0.477, 6.617, 12.056], [3.472, 9.816, 8.402], [10.357, 9.463, 9.9], [2.045, 2.382, 17.234], [5.933, 2.327, 19.557], [1.752, 9.32, 23.428], [6.486, 7.581, 17.88], [10.564, 8.623, 15.702], [3.772, 5.902, 15.836], [6.036, 5.778, 19.613], [6.994, 5.821, 23.43], [3.408, 9.243, 19.673], [4.877, 3.295, 14.578], [2.066, 7.569, 21.611], [9.81, 9.324, 23.378], [9.806, 5.829, 23.385], [8.697, 2.388, 19.79], [0.763, 2.318, 19.214], [5.847, 0.572, 22.999], [4.597, 4.079, 21.418], [8.439, 5.825, 21.908], [5.92, 9.38, 19.626], [4.999, 7.583, 19.389], [4.596, 0.572, 21.413], [7.322, 4.074, 21.615], [7.432, 5.802, 18.179], [7.321, 0.573, 21.614], [3.825, 7.568, 17.751], [4.552, 5.832, 23.376], [0.833, 5.696, 19.485], [8.857, 4.086, 17.813], [5.85, 4.073, 23.002], [4.626, 0.639, 19.277], [7.32, 7.573, 21.617], [4.782, 3.991, 19.301], [2.07, 0.572, 21.611], [9.849, 0.573, 21.424], [9.808, 2.323, 23.379], [6.995, 9.323, 23.43], [2.067, 4.076, 21.605], [3.184, 9.321, 21.894], [4.553, 9.324, 23.368], [10.092, 0.703, 19.392], [2.363, 9.147, 17.812], [0.604, 0.571, 23.006], [9.848, 4.076, 21.426], [5.846, 7.572, 23.003], [0.88, 4.332, 17.236], [0.605, 4.072, 23.006], [9.006, 7.561, 17.647], [0.602, 7.57, 23.009], [0.666, 9.564, 18.959], [1.751, 5.818, 23.429], [8.747, 0.642, 17.931], [1.751, 2.325, 23.422], [2.584, 2.27, 15.476], [3.501, 2.313, 19.843], [7.353, 2.331, 18.104], [3.187, 5.823, 21.897], [8.437, 9.323, 21.907], [4.554, 2.324, 23.367], [10.216, 4.056, 19.352], [6.995, 2.323, 23.426], [9.597, 0.829, 14.374], [4.543, 0.413, 14.312], [8.439, 2.323, 21.905], [10.247, 7.568, 19.256], [3.186, 2.324, 21.892], [3.024, 0.609, 17.829], [8.765, 5.896, 19.716], [9.849, 7.57, 21.424], [8.72, 9.265, 19.756], [2.378, 5.726, 17.926], [7.371, 9.462, 18.17], [4.596, 7.572, 21.415], [7.027, 3.312, 14.587], [2.748, 8.685, 15.869], [3.485, 5.83, 19.672], [4.167, 7.617, 15.946], [6.303, 4.127, 17.744], [1.24, 7.425, 17.873], [3.843, 8.527, 13.185], [6.15, 0.586, 17.832], [8.392, 7.012, 15.222], [10.48, 1.979, 16.62], [9.011, 4.354, 15.094], [4.434, 5.02, 14.402], [3.024, 2.262, 12.643], [0.121, 6.442, 13.634], [1.471, 8.51, 14.296], [9.901, 3.646, 16.375], [3.366, 3.908, 17.842], [9.042, 0.836, 15.983], [3.737, 1.946, 14.183], [9.053, 5.82, 14.129]]}, "run_times": ["melt and quench of 2 cells with the learned potential PET-MAD, 64 runs (164 atoms): 2,439 to 7,395 s each on 4 vCPUs (AMD EPYC, Intel Xeon).", "r²SCAN relaxation, 128 runs (164 atoms): 96 to 941 s each on 16 vCPUs (AMD EPYC, Intel Xeon).", "HSE06 single point, 4 runs (164 atoms): 360 to 808 s each on 16 vCPUs (AMD EPYC, Intel Xeon)."]}